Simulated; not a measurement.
{"defect": "a vacancy of O", "passivant": "2 F", "place": "0.9 Å into the amorphous InGaZn₄O₇ from interface 2, amorphous InGaZn₄O₇ over amorphous HfO₂", "stack": "amorphous HfO₂ on amorphous InGaZn₄O₇", "series": ["the passivants of one O vacancy (at O257, a vacancy of O) in a stack of amorphous HfO₂ on amorphous InGaZn₄O₇, by the passivant"], "model": "The clean cell has 263 atoms and is 11.0 × 11.0 Å in the plane. It repeats 14 Å of amorphous InGaZn₄O₇ and 12 Å of amorphous HfO₂, with no vacuum. The periodic stack has 14 Å of amorphous InGaZn₄O₇ and 12 Å of amorphous HfO₂, with two abrupt interfaces and no hydrogen. Both glasses were melted and quenched together, with walls to keep their cations from mixing, on the learned potential NEP89, and then annealed on the learned potential PET-MAD, while a restraint kept the layers from polarising along the normal. This one was chosen from 10 that r²SCAN relaxed, by their energies, gaps, built-in fields and odd coordinations. r²SCAN aged it by keeping whichever of 560 local disturbances lowered it, and relaxed its atoms and its period at a fixed area. It is one model of many possible local structures.", "method": "Plane-wave PAW DFT in our DFT code, with waves that fade out about a cutoff of 510 eV and end at 561, the one k-point (¼, ¼, ¼) and 0.01 eV of Gaussian smearing. The meta-GGA r²SCAN and the screened hybrid HSE06 each relaxed all the atoms, at a fixed lattice. The learned potential PET-MAD, which knows no charge, relaxed 58 starts of the bare defect and 58 with the passivant, and proposed their forms. Rough neutral single points, and then the relaxed states' orbitals, suggested which charges could be stable with the Fermi level between about -0.2 and 4.1 eV on HSE06's scale below. No charge past ±4 was tried, nor past ±2 in a cell that differs from the clean one only by an O atom or an added H. r²SCAN relaxed the likeliest forms, and any that were built by rule, with the charge +2, +1 or 0 when bare and 0 with the passivant. In each charge that the bare defect or the passivated one held, it also relaxed any new form among the lowest two that another learned potential found from those forms and 32 or more distortions. For the bare and the passivated defect that search had two rounds, whose starts and forms are counted together, repeats included. The second had more and other distortions, and handed up to twice as many forms to r²SCAN. HSE06 relaxed the lowest of them, and further starts. Each charge's lowest state was then solved again with a free spin and a search for lower electronic states. A charge counts only if it stays at the defect, and its periodic images are removed by this study's own solution of Komsa and Pasquarello's model for layered dielectrics. The single points are only of the charges that HSE06 holds. So small a cell can't show a shallow level. A layer's band edges are calculated apart, in the same functional on a k-mesh, and lined up by the potential at its inner atoms. They are the bulk material's, and lack a thin layer's confinement, though a monolayer's are those of the lone sheet. A crystal's have r²SCAN's shift from spin–orbit coupling, which nothing else has, and a glass's lie in the tails of its bands. No energy has vibrations or temperature.", "known_errors": "Against 10 measured activation energies of H₂'s reaction with dangling bonds and of the H's loss, with zero-point terms, HSE06 was 0.35 eV off on average (16% of their size). That missed our marks, but beat predicting no change between like cases. The others' mean misses were: HISS 0.36 eV (17%), r²SCAN 0.39 eV (18%). At the Si and Ge of a channel, its barriers counted from H₂ in the gas were on average 0.33 eV too low (21%), and its energies to free an H atom 0.48 eV too high (18%). Some of the measured barriers count from H₂ dissolved in the oxide, which could move that first error by 0.1 eV (6%) either way. Those are all in Si, SiGe, SiC or SiO₂, and no other material's, passivant's or step's energy was checked. r²SCAN's anharmonic X–H stretches were on average 2.6% from 12 measured ones, some of them on free surfaces. That failed our check, as it did no better between like cases than predicting no change. Against 10 measured levels of dangling bonds at Si and SiC under SiO₂, HSE06 was 0.58 eV off on average (28% of the gap). That failed our check, as it did no better between like cases than predicting no change. On Si its +1/0 levels were on average 0.31 eV too low (28%), and its 0/−1 levels 0.13 eV too high (12%). On SiC those of a C adatom over a second-layer C, which may not be the measured centre, were 2.01 eV too high (62%). Against 46 measured levels of main-group defects in bulk crystals, placed in the middle of such stacks' channels, HSE06 gave a value for 43, and was 0.13 eV off on average (7% of the gap). That missed our marks, but beat predicting no change between like cases. Against 24 measured levels of transition metals placed likewise, HSE06 was 0.18 eV off on average (13% of the gap). That passed our check. Against 9 measured levels in insulators, which are less surely assigned, HSE06 gave a value for 7, and was 0.54 eV off on average (8% of the insulator's calculated gap), mostly too low. That missed our marks, but beat predicting no change between like cases. Against 36 measured valence offsets at insulators, HSE06 was 0.73 eV off on average (36% of their size), mostly too low. That missed our marks, but beat predicting no change between like cases. HSE06's isotropic hyperfine couplings were a median of 22% from 9 measured ones. That missed our marks, but beat predicting no change between like cases. A 4×4 k-mesh moved r²SCAN's formation energies of seven defects by up to 0.03 eV (about 1%) in a stack on Si that is 12 Å wide, and a Si vacancy's by 0.18 eV (about 5%) in one of 11 Å. The search for forms had one round unless the method says two, and it can miss a lower one, above all in a glass. After one round, a harder search put some charge over 0.1 eV lower in r²SCAN in 18 of 70 random defects, by 0.55 eV on average (19% of those formation energies) and up to 1.3. After two, a third round did so in 8 of 50 others, by 0.47 eV on average (23% of those formation energies) and up to 1.0. A state with fewer than two unpaired electrons had our DFT code's light search for lower electronic states, and its standard one lowered none of 180 such states. In 139 defects, VASP's r²SCAN levels on the same structures differed by 0.02 eV on average (0.8% of the first layer's HSE06 gap). In 73 cases drawn at random, a wider search from another seed found a passivated form over 0.1 eV lower in r²SCAN for 21, by up to 3.44 eV (74% of its binding energy). In 69 cases, VASP's r²SCAN binding energy on the same structures differed by 0.03 eV on average (0.5%).", "notes": ["The lone interstitial: In HSE06's charge −1 it brings the new bonds In16–F264 and Zn63–F264.", "Bare: In r²SCAN charge +2 lies 3.14 eV lower, by its relaxation alone, once the defect has moved to a site nearby, which isn't counted here.", "Bare: No vacancy was annealed. An ionic glass can close up around an ionised one, so charge +2 may reach lower forms, which would raise its levels. In two bulk cells of amorphous IGZO, anneals gained 0.5 to 0.9 eV, though much of that may have been the glass's own ageing.", "Bare: A level within about 1 eV of an edge of amorphous InGaZn₄O₇ may be that of a carrier which the glass traps by itself, beside the defect.", "With the passivant: No other charge was run, as no form had an orbital at the defect that could take one in that range. This cell can't show a shallow level.", "Bare: In HSE06's charge +2 the atoms that have moved or rebonded reach nearly or right across the cell, so that form may need its own periodic images. "], "conventions": "Edges, levels and orbitals count from each functional's own valence edge of amorphous InGaZn₄O₇, where that layer comes nearest to the bare defect, though a lone interstitial inside that layer counts from the edge at its own place. A built-in field makes that edge vary with depth, which moves any energy that changes the charge. A binding energy is what it takes to remove the passivant, and a reaction energy is negative where passivation gives energy off. An energy at an edge or at mid-gap has the Fermi level there in amorphous InGaZn₄O₇, and each defect in its lowest held charge. Atoms keep their numbers in the clean stack, added ones follow those, and z runs across the layers. Each near atom is at its periodic image nearest the defect, so a bond may cross the cell's edge. An IAO charge is an atom's charge in our DFT code's intrinsic atomic orbitals.", "band_edges_eV": {"HSE06": {"amorphous InGaZn₄O₇": {"valence": 0.0, "conduction": 2.47}, "amorphous HfO₂": {"valence": -0.02, "conduction": 5.53}}, "HISS": {"amorphous InGaZn₄O₇": {"valence": 0.0, "conduction": 3.4}, "amorphous HfO₂": {"valence": -0.05, "conduction": 6.3}}, "TASK": {"amorphous InGaZn₄O₇": {"valence": 0.0, "conduction": 2.25}, "amorphous HfO₂": {"valence": -0.2, "conduction": 5.12}}, "r²SCAN": {"amorphous InGaZn₄O₇": {"valence": 0.0, "conduction": 1.32}, "amorphous HfO₂": {"valence": -0.13, "conduction": 4.31}}}, "binding_energy_eV": {"against 2 free F atoms": {"with both in charge 0": {"HSE06": 9.22, "HISS": 9.68, "r²SCAN": 9.81}, "at the valence edge": {"HSE06": 6.0, "HISS": 5.42, "r²SCAN": 8.36}, "at mid-gap": {"HSE06": 8.48, "HISS": 8.82, "r²SCAN": 9.59}, "at the conduction edge": {"HSE06": 9.22, "HISS": 9.68, "r²SCAN": 9.81}}, "against 2 separate atoms of interstitial F, as found at one place 6.1 Å into the amorphous InGaZn₄O₇": {"at the valence edge, where HSE06 gives that the charge −1": {"HSE06": 4.18, "r²SCAN": 3.99}, "at mid-gap, where HSE06 gives that the charge −1": {"HSE06": 4.18, "r²SCAN": 3.9}, "at the conduction edge, where HSE06 gives that the charge −1": {"HSE06": 2.44, "r²SCAN": 2.8}}}, "reaction_energy_at_mid-gap_eV": {"exchanging atoms with F₂ molecules": {"HSE06": -6.92, "HISS": -7.52, "r²SCAN": -7.88}, "from 2 HF, giving off H₂": {"HSE06": -1.11, "HISS": -1.44, "r²SCAN": -2.24}}, "effect on the gap of amorphous InGaZn₄O₇": {"bare, it has a deep level in the gap; with the passivant, it is neutral across the gap": ["HSE06", "HISS", "r²SCAN"]}, "lowest_held_charges_as_the_Fermi_level_rises_through_that_gap": {"bare": {"HSE06": ["+2", "+1", "0"], "HISS": ["+2", "+1", "0"], "TASK": ["+2", "+1", "0"], "r²SCAN": ["+2", "+1", "0"]}, "passivated": {"HSE06": ["0"], "HISS": ["0"], "r²SCAN": ["0"]}}, "charge_transition_levels_eV": {"bare": {"+2/+1": {"HSE06": 1.51, "HISS": 2.06, "TASK": 0.42, "r²SCAN": 0.57}, "+1/0": {"HSE06": 1.71, "HISS": 2.2, "TASK": 1.03, "r²SCAN": 0.88}}, "passivated": "No deep level was found."}, "agreement_of_the_functionals": {"spread_of_the_binding_energy_at_mid-gap": "1.11 eV, or 13% of HSE06's binding energy", "all_give_the_reaction_with_the_elements_one_sign": true, "all_give_one_effect_on_the_gap": true}, "bare_at_mid-gap_in_HSE06": [{"charge": "+2", "net_spin_moment_mu_B": 0, "atoms": [{"atom": "Zn45", "bonds_angstrom": {"O198": 1.838, "O242": 1.945, "O249": 1.96}, "bond_angles_degrees": [90.1, 120.4, 143.7], "iao_charge": 1.47, "iao_charge_in_the_clean_stack": 1.5}, {"atom": "Zn41", "bonds_angstrom": {"O244": 1.983, "O223": 2.019, "O73": 2.08, "O198": 2.088}, "bond_angles_degrees": [87.3, 87.4, 104.1, 108.6, 111.4, 154.0], "iao_charge": 1.49, "iao_charge_in_the_clean_stack": 1.51}, {"atom": "In18", "bonds_angstrom": {"O126": 2.017, "O197": 2.056, "O263": 2.096, "O252": 2.155, "O226": 2.271}, "iao_charge": 1.05, "iao_charge_in_the_clean_stack": 1.07}, {"atom": "Hf183", "bonds_angstrom": {"O120": 1.987, "O186": 1.992, "O108": 1.998, "O133": 2.051, "O244": 2.054}, "iao_charge": 1.47, "iao_charge_in_the_clean_stack": 1.53}, {"atom": "Zn38", "bonds_angstrom": {"O189": 1.862, "O226": 1.872, "O93": 1.906}, "bond_angles_degrees": [102.1, 111.3, 132.5], "iao_charge": 1.46, "iao_charge_in_the_clean_stack": 1.48}, {"atom": "O198", "bonds_angstrom": {"Zn45": 1.838, "Zn42": 1.93, "Zn41": 2.088}, "bond_angles_degrees": [111.5, 111.6, 136.2], "iao_charge": -1.34, "iao_charge_in_the_clean_stack": -1.37}, {"atom": "Zn51", "bonds_angstrom": {"O193": 1.855, "O197": 2.01, "O252": 2.013}, "bond_angles_degrees": [89.9, 127.1, 139.4], "iao_charge": 1.47, "iao_charge_in_the_clean_stack": 1.48}, {"atom": "O226", "bonds_angstrom": {"Zn38": 1.872, "Zn30": 2.003, "Hf148": 2.265, "In18": 2.271}, "bond_angles_degrees": [84.9, 86.4, 96.4, 109.5, 123.7, 146.6], "iao_charge": -1.19, "iao_charge_in_the_clean_stack": -1.25}], "distances_across_the_defect_angstrom": {"Zn45–Zn41": 3.25, "Zn41–Hf183": 3.44, "Zn45–In18": 3.84, "Zn41–In18": 4.14, "Zn45–Hf183": 4.19, "In18–Hf183": 4.69}, "new_bonds_angstrom": {"Ga3–O67": 2.1, "In18–O226": 2.27, "Zn41–O198": 2.09, "Zn59–O122": 2.26, "O82–Hf152": 2.62}, "broken_bonds_angstrom": {"Zn38–O198": 3.46, "Zn51–O226": 2.44}, "largest_move_of_a_host_atom_angstrom": {"within 5 Å": 1.11, "beyond": 0.67}, "localised_orbitals": [{"eV": 2.92, "spin": "both", "filling": 0.0, "share_on_the_near_atoms": 0.41, "largest_shares": {"In18": 0.12, "Zn45": 0.07, "O126": 0.03, "O197": 0.03}}], "included_correction_for_periodic_images_eV": 0.21}], "passivated_in_HSE06": [{"charge": "0", "net_spin_moment_mu_B": 0, "atoms": [{"atom": "F264", "bonds_angstrom": {"Zn45": 2.069, "In18": 2.095, "Zn65": 2.103}, "bond_angles_degrees": [112.1, 121.1, 126.7], "iao_charge": -0.65}, {"atom": "F265", "bonds_angstrom": {"Hf183": 2.114, "Zn45": 2.171}, "bond_angles_degrees": [128.7], "iao_charge": -0.6}, {"atom": "Zn45", "bonds_angstrom": {"O198": 1.951, "O242": 2.0, "F264": 2.069, "O249": 2.105, "F265": 2.171}, "iao_charge": 1.53, "iao_charge_in_the_clean_stack": 1.5}, {"atom": "Zn41", "bonds_angstrom": {"O244": 1.942, "O223": 1.945, "O73": 2.11, "O222": 2.124}, "bond_angles_degrees": [79.2, 87.5, 93.9, 108.2, 118.2, 151.9], "iao_charge": 1.5, "iao_charge_in_the_clean_stack": 1.51}, {"atom": "In18", "bonds_angstrom": {"O197": 2.068, "O126": 2.071, "F264": 2.095, "O263": 2.12, "O252": 2.216}, "iao_charge": 1.14, "iao_charge_in_the_clean_stack": 1.07}, {"atom": "Hf183", "bonds_angstrom": {"O120": 2.002, "O108": 2.051, "O186": 2.069, "O133": 2.088, "F265": 2.114, "O244": 2.119}, "iao_charge": 1.54, "iao_charge_in_the_clean_stack": 1.53}], "distances_across_the_defect_angstrom": {"Zn41–Hf183": 3.39, "Zn45–In18": 3.46, "Zn45–Zn41": 3.6, "Zn45–Hf183": 3.86, "Zn41–In18": 3.98, "In18–Hf183": 4.33}, "new_bonds_angstrom": {"In18–F264": 2.09, "Zn45–F264": 2.07, "Zn45–F265": 2.17, "Zn65–F264": 2.1, "Hf183–F265": 2.11}, "largest_move_of_a_host_atom_angstrom": {"within 5 Å": 0.33, "beyond": 0.28}, "included_correction_for_periodic_images_eV": 0.0, "near_atoms_angstrom": {"F265": [0.0, -0.41, -0.82], "F264": [-0.02, 0.87, 1.25], "Zn45": [1.48, 1.03, -0.17], "In18": [-1.92, 0.77, 0.38], "Zn41": [0.59, -2.24, 1.02], "O222": [0.62, -0.99, 2.74], "Hf183": [0.17, -1.89, -2.32], "O197": [-2.84, -0.91, -0.39], "O244": [1.25, -2.77, -0.73], "O198": [3.14, 0.06, 0.15], "O263": [-2.37, 1.47, -1.57], "O249": [1.2, 2.95, 0.65], "O223": [-1.24, -2.69, 1.48], "O242": [2.12, 1.94, -1.83], "Zn65": [0.42, 0.93, 3.3], "O108": [1.16, -0.35, -3.24], "O252": [-2.7, 0.01, 2.31], "O126": [-2.05, 2.75, 0.99], "Zn60": [-1.46, -1.29, 3.1], "Ga2": [-0.43, 3.49, 1.44], "O120": [-1.49, -2.96, -1.99], "O215": [0.24, 2.95, 3.16], "O133": [-0.85, -1.69, -4.13], "O73": [1.42, -3.55, 2.46], "O186": [1.3, -3.25, -3.4]}}], "higher_forms_with_the_passivant": {"charge 0": {"r²SCAN": [{"eV_higher": 0.59, "net_spin_moment_mu_B": 0, "new_bonds_angstrom": {"In18–O226": 2.5, "In18–F264": 2.09, "Zn41–O121": 2.15, "Zn45–O222": 1.98, "Zn45–F264": 2.05, "Zn45–F265": 2.0, "Zn65–F264": 2.16, "Hf155–O202": 2.67, "Hf183–F265": 2.11}, "broken_bonds_angstrom": {"Ga3–O67": 2.77, "Zn41–O222": 3.55, "Zn45–O242": 3.7, "Zn45–O249": 3.6, "O119–Hf171": 3.04}}, {"eV_higher": 0.65, "net_spin_moment_mu_B": 0, "new_bonds_angstrom": {"In18–F264": 2.21, "Zn41–F265": 2.03, "Zn42–F265": 1.94, "Zn45–F264": 1.98, "Hf179–O198": 2.41, "Hf183–F264": 2.73}, "broken_bonds_angstrom": {"Ga3–O67": 2.87}}, {"eV_higher": 0.83, "net_spin_moment_mu_B": 0, "new_bonds_angstrom": {"In18–F264": 2.23, "Zn23–F265": 2.14, "Zn45–F264": 2.06, "Zn45–F265": 1.94, "Zn65–F265": 2.08, "Hf179–O198": 2.31, "Hf183–F264": 2.56}, "broken_bonds_angstrom": {"Ga3–O67": 2.73}}, {"eV_higher": 0.97, "net_spin_moment_mu_B": 0, "new_bonds_angstrom": {"In18–F265": 2.04, "Zn41–F264": 2.06, "Zn45–F265": 1.87, "Hf183–F264": 2.13}}]}}, "run_times": ["r²SCAN relaxation in our DFT code, 43 runs (262 to 264 atoms): 108 to 1,723 s each on 16 vCPUs (AMD EPYC, Intel Xeon).", "search of the defect's forms with the learned potential PET-MAD, 6 runs (262 to 264 atoms): 176 to 546 s each on 16 vCPUs (AMD EPYC, Intel Xeon).", "r²SCAN single point with a search for lower states in our DFT code, 7 runs (262 to 264 atoms): 173 to 444 s each on 32 vCPUs (AMD EPYC, Intel Xeon).", "r²SCAN rough single points on the proposed forms in our DFT code, 15 runs (262 to 264 atoms): 41 to 532 s each on 16 vCPUs (AMD EPYC, Intel Xeon).", "relaxations with a learned potential, and not DFT, 10 runs (262 to 264 atoms): 7 to 19 s each on one shared H100.", "HSE06 relaxation in our DFT code, 6 runs (262 to 264 atoms): 23 to 47 s each on one H200.", "HSE06 single point with a search for lower states in our DFT code (263 atoms): 1,211 s on 32 vCPUs (AMD EPYC).", "HSE06 single point with a search for lower states in our DFT code (262 atoms): 63 s on one H100.", "HSE06 single point with a search for lower states in our DFT code, 4 runs (262 to 264 atoms): 60 to 118 s each on one H200.", "HISS single point with a search for lower states in our DFT code, 2 runs (262 to 264 atoms): 77 to 86 s each on one H200.", "HISS single point with a search for lower states in our DFT code (263 atoms): 1,617 s on 32 vCPUs (AMD EPYC).", "HISS single point with a search for lower states in our DFT code, 2 runs (262 atoms): 84 to 146 s each on one H100.", "TASK single point with a search for lower states in our DFT code, 4 runs (262 to 263 atoms): 174 to 559 s each on 32 vCPUs (AMD EPYC, Intel Xeon).", "HSE06 relaxation in our DFT code, 2 runs (264 atoms): 400 to 402 s each on 32 vCPUs (AMD EPYC)."]}